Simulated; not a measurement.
{"formula": "Cs2TlCaCl5", "space_group": "P4/mmm", "property": "Bader charges", "method": {"name": "r²SCAN+rVV10, with Bader's analysis of the density", "program": "our DFT code", "known_error": "In our tests on over 100 crystals, our DFT code's and VASP's mean charges of an element differed by 0.01 e in the median, and by about 0.3 e at most, in perchlorates, where our DFT code's match a calculation with all the electrons."}, "notes": ["A Bader charge is not an oxidation state: in a salt it's usually smaller, and in an alloy it also counts how the atoms share the space.", "Our own script averages the atoms' charges, and gives any maximum of the density on a bond between two like atoms of a non-metal or metalloid to those atoms.", "The values leave out spin–orbit coupling.", "The remaining notes are on the crystal's structure and ground state.", "Without spin–orbit coupling, the gap in r²SCAN+rVV10 of a halide of Tl or Pb is typically about 10% too narrow.", "With spin–orbit coupling a gap in r²SCAN+rVV10 is usually too narrow, so it needn't be nearer the real one than the gap without."], "structure": {"cell": {"a": 5.219, "c": 11.706}, "sites": [["Cs", "2g", 0, 0, 0.2851], ["Tl", "1c", 0.5, 0.5, 0], ["Ca", "1d", 0.5, 0.5, 0.5], ["Cl", "1a", 0, 0, 0], ["Cl", "2e", 0, 0.5, 0.5], ["Cl", "2h", 0.5, 0.5, 0.2653]], "relaxed_in": "r²SCAN+rVV10", "starting_structure": "a calculated one from the Alexandria database"}, "values": {"mean_charges_e": {"Cs": 0.87, "Tl": 0.77, "Ca": 1.57, "Cl": -0.82}, "mean_basin_volumes_Å3": {"Cs": 38.5, "Tl": 39.2, "Ca": 12.2, "Cl": 35.8}}, "ground_state": {"method": "r²SCAN+rVV10", "program": "our DFT code", "energy_above_hull_meV_per_atom": 60, "magnetic_order": "none"}, "notes_on_the_results": {"notes": ["The basins leave out 4% of the cell, where the density is under 0.001 electrons per bohr³."]}, "run_times": {"this_property": ["Our DFT code, r²SCAN+rVV10 single point with Bader charges (9 atoms, 128 k-points): 32 s on 4 vCPUs (Intel Xeon)."]}}